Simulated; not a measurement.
{"formula": "BaMg3In2", "space_group": "P6_3/mmc", "property": "optical response and colour of a metal", "method": {"name": "r²SCAN", "program": "dft", "known_error": "In our tests on 21 metals, its reflectance near 633 nm missed the measured one by 4 percentage points in the median, but by 19 to 28 in copper, TiN and AuAl₂, and in an earlier test by 38 in VN."}, "notes": ["The spectrum is that of independent particles, without local fields or spin–orbit coupling. The free electrons' damping isn't calculated, but taken as 0.1 eV. The transitions between bands are smeared by 0.1 eV, and their lifetimes, which would smooth peaks and dips, are left out.", "A reflectance is a flat surface's at normal incidence, and the colour is that of its mirror reflection in daylight. They and ε are means over polarisations. The film is free-standing and has that mean ε, and the sunlight is AM1.5G. The sphere is far smaller than the wavelength, and a value for a range is a mean over photon energy. The dip is the lowest clear local minimum from 390 to 750 nm, and its place is only rough.", "The lowest plasmon is taken as the first energy at which ε₁ rises through zero with an ε₂ under 2, or under 5 if that zero is sharp. The strongest peak of energy loss can lie far higher. Over 8 eV ε₁ often grazes zero, so the plasmon can be many eV wide, and another zero could have counted. Its energy hasn't been tested against measurement."], "values": {"unscreened_plasma_energy_of_free_electrons_eV": 3.93, "polarisation_of_plasmon_and_onset": "none, as they are those of the mean ε", "lowest_plasmon_eV": 10.11, "interband_onset_eV": null, "reflectance_percent": {"450 nm": 57, "550 nm": 61, "633 nm": 64, "650 nm": 65}, "permittivity_at_633_nm": {"ε1": -12, "ε2": 19}, "dip_in_reflectance": {"wavelength_nm": 480, "reflectance_percent": 56}, "interband_ε2": {"0.5 eV": 69, "0.75 eV": 39, "1 eV": 20, "1.25 eV": 27, "1.5 eV": 31, "2 eV": 18, "3 eV": 11, "5 eV": 2.4}, "plasmonic_quality_−ε1/ε2_at_633_nm": 0.62, "colour_CIELAB": {"L*": 82, "a*": 2, "b*": 4, "C*": 4}, "sunlight_absorbed_by_an_opaque_piece_percent": 37, "daylight_through_a_10_nm_film_percent": 28, "width_of_hyperbolic_range_eV": 0.0, "absorption_of_a_small_sphere_in_water_um2_per_um3": {"400 to 700 nm": 17, "700 to 1350 nm": 5.5}, "mean_interband_ε2_from_800_to_2500_nm": 34}, "structure": {"cell": {"a": 4.937, "c": 16.456}, "sites": [["Ba", "2b", 0, 0, 0.25], ["Mg", "2a", 0, 0, 0], ["Mg", "4f", "1/3", "2/3", 0.0764], ["In", "4f", "1/3", "2/3", 0.6134]], "relaxed_in": "r²SCAN", "starting_structure": "a calculated one from the Alexandria database"}, "ground_state": {"method": "r²SCAN", "program": "dft", "energy_above_hull_meV_per_atom": 54, "magnetic_order": "none"}, "notes_on_the_results": {"notes": ["The mean ε₁ first rises through zero at 1.11 eV, but with an ε₂ of 21 that is too damped to count as a plasmon. The lowest zero that is sharp, or has little loss, is the plasmon at 10.11 eV.", "Up to 8 eV, the mean ε₂ of the transitions between bands has a local peak of 35 at 1.6 eV. It is already over 1 at 0.3 eV, the lowest energy that is looked at, so no onset is given. A clear window, in which it stays under 1 just above the plasmon, is looked for only where the plasmon lies under 5 eV.", "At 633 nm, by axis, ε is −17 + 22i across c and −1.5 + 12i along c. Depending on the polarisation, it reflects 72% across c and 48% along c, a contrast of 24 points.", "The absorption of a small sphere of it in water has no strong, clear peak between 0.5 and 5 eV, but rises to 198 μm² per μm³ by 5 eV. The sphere's plasmon needs ε₁ near −3.5 and a small ε₂.", "From 2.34 eV to 3.23 eV, ε₁ is negative for one polarisation and positive for another, and that is the widest of several such stretches. But to count as hyperbolic it has to be larger in size than ε₂ in both, and no such range is 0.05 eV wide. Within that stretch it comes nearest at 2.64 eV, where ε is −9.1 + 12i across c and 4.1 + 11i along c.", "The remaining notes are on the crystal's structure and ground state.", "Another structure of this formula, one from Alexandria in space group C2/m, lies 39 meV per atom below the crystal."]}, "run_times": {"this_property": ["r²SCAN single point with independent-particle optics (12 atoms, 243 k-points, 173 bands, k·p interpolation between the k-points): 63 s on 4 vCPUs (AMD EPYC)."]}}